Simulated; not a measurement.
{"formula": "Y5Bi", "space_group": "Cmmm", "property": "Bader charges", "method": {"name": "r²SCAN, with Bader's analysis of the density", "program": "our DFT code", "known_error": "In our tests on over 100 crystals, our DFT code's and VASP's mean charges of an element differed by 0.01 e in the median, and by about 0.3 e at most, in perchlorates, where our DFT code's match a calculation with all the electrons."}, "notes": ["A Bader charge is not an oxidation state: in a salt it's usually smaller, and in an alloy it also counts how the atoms share the space.", "Our own script averages the atoms' charges, and gives any maximum of the density on a bond between two like atoms of a non-metal or metalloid to those atoms.", "Electrons between the atoms, as in an electride, count as an atom's unless the density has a maximum there.", "The values leave out spin–orbit coupling.", "The remaining notes are on the crystal's structure and ground state.", "r²SCAN can give a metal moments that are too large, or that the real one lacks, and can choose the wrong order."], "caution": "Some of these results are doubtful; see the notes after them.", "values": {"mean_charges_e": {"Y": null, "Bi": -1.99}, "mean_basin_volumes_Å3": {"Y": 26.7, "Bi": 47.0}, "electrons_outside_the_atoms_per_formula_unit": null}, "structure": {"cell": {"a": 4.859, "b": 15.384, "c": 4.986}, "sites": [["Y", "2a", 0, 0, 0], ["Y", "4i", 0, 0.3278, 0], ["Y", "4j", 0, 0.1613, 0.5], ["Bi", "2c", 0.5, 0, 0.5]], "relaxed_in": "r²SCAN", "starting_structure": "a calculated one from the Alexandria database"}, "ground_state": {"method": "r²SCAN", "program": "our DFT code", "energy_above_hull_meV_per_atom": 130, "magnetic_order": "ferromagnetic"}, "notes_on_the_results": {"notes": ["The density has maxima away from the nuclei, whose 0.63 electrons per formula unit belong to no atom.", "Some are so faint that a small change of the density could remove them. Y has +0.52 e with them and about +0.40 without, so its charge is not settled.", "The basins leave out 3% of the cell, where the density is under 0.001 electrons per bohr³ or belongs to no atom."]}, "run_times": {"this_property": ["Our DFT code, r²SCAN single point with Bader charges (6 atoms, 480 k-points, spin-polarised): 4.2 min on 4 vCPUs (Intel Xeon)."]}}